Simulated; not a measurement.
{"material": "amorphous Ga₀.₉Hf₀.₁O₁.₃₃N₀.₁₅ on Ge", "family": "amorphous insulators on silicon, germanium and other cubic channels", "design": {"channel": "Ge", "host": "Ga", "guest": "Hf", "share": 0.1, "nitrogen": 0.1}, "what": "one periodic stack of amorphous Ga₀.₉Hf₀.₁O₁.₃₃N₀.₁₅ and Ge(001), with two interfaces", "formula": "Ga54Hf6Ge88N10O94", "method": "A stack is periodic, with two abrupt interfaces on Ge(001), and has no native oxide, interlayer, hydrogen or fixed charge. The insulator has just enough extra anions to take the electrons of the faces' cut bonds. The insulator was melted and quenched between the faces by the learned potential PET-MAD, with every mass set to 25 u, under restraints that keep the channel whole, its back bonds free of anions, the anions apart and the film unpolarised. Then r²SCAN relaxed it for up to about eight steps at one k-point, with the channel's inner planes held, and lined up the two sides by the potentials at their atoms. The insulator's edges are medians over 6 cells of the glass alone, which PET-MAD quenched and r²SCAN relaxed. They are from PBE0 with 1/ε∞ of exact exchange, in one snapshot of PET-MAD's zero-point and 300 K vibrations. The channel's edges are HSE06's at r²SCAN's lattice, with the valence edge raised as spin–orbit coupling raises r²SCAN's. The code is our DFT code, but for the channel's lattice and spin–orbit shift and the glass's ε∞, which are VASP's.", "check_against_measurements": {"summary": "This method failed its check, against internal photoemission from one group on 12 channels and photoemission from seven groups on silicon. Between channels, a change in the insulator's conduction edge over the channel's valence edge was 0.68 eV off (root mean square), where 0.5 was allowed and predicting no change gives 0.70. A change of insulator was 0.69 eV off for electrons, against 0.64, and 0.87 for holes, against 0.92. Without silica, both were about twice as far off as predicting no change. Against internal photoemission, the conduction edges of insulators other than silica lay 0.5 eV too low on silicon, on average, and 0.5 eV too high on germanium. Barriers for holes were 0.7 eV too high on average, and Al₂O₃'s and HfO₂'s on silicon 0.9 to 2.3 eV too high. Nine of the alloy channels weren't compared, SiGe among them. The channel's gap, which the barrier for electrons subtracts, is unchecked, as are the density, the permittivity and the bonds.", "properties": {}}, "caveats": ["The potential feels no long-range field, and it sets where the ions near the interface end up, and so the interface's dipole. Melting eight pairs again in r²SCAN moved their mean barriers by up to 0.7 eV, and the standard errors leave that out.", "A stack has a gap if r²SCAN gives it over 0.3 eV at its one k-point. The others are averaged in, and the mean is unsound if they are the majority.", "By our own rule, a cell is partly crystallised if its cations' strongest Bragg peak is over half a perfect crystal's. Glassy ones have 0.15 to 0.4 of it, and some lie between.", "The hybrid's gaps of these glasses can miss those of real films by about 2 eV either way. Silica's is 9.9 eV against a measured 8.9 (Afanas'ev and Stesmans, 2000)."], "this_stack": {"electron_barrier_ev": 0.709, "hole_barrier_ev": 3.017, "r2scan_gap_at_one_k_point_ev": 0.572}, "mean_of_all_stacks": {"electron_barrier_ev": 0.589, "hole_barrier_ev": 3.138, "percent_with_a_gap": 100.0}, "partly_crystallised": false, "strongest_bragg_peak_of_the_cations": 0.221, "mean_atom_of_the_channel_faces": {"bonds_to_insulator_anions": 2.062, "bonds_to_insulator_cations": 0.0, "bonds_along_the_face": 0.0, "share_with_under_four_bonds": 0.0}, "largest_force_left_ev_angstrom": 0.098, "quench_ps": 14.7, "structure_from_learned_potential": {"lattice_angstrom": [[11.361, 0.0, 0.0], [0.0, 11.361, 0.0], [0.0, 0.0, 31.786]], "sites_fractional": [["Ge", 0.9856, 0.9939, 0.439], ["Ge", 0.2413, 0.262, 0.4515], ["Ge", 0.0024, 0.5315, 0.4411], ["Ge", 0.2186, 0.7371, 0.4448], ["Ge", 0.5249, 0.0336, 0.4561], ["Ge", 0.7271, 0.2333, 0.4581], ["Ge", 0.4603, 0.4863, 0.4539], ["Ge", 0.766, 0.8191, 0.4578], ["Ge", 0.1147, 0.3784, 0.4024], ["Ge", 0.3705, 0.1246, 0.4089], ["Ge", 0.1214, 0.878, 0.398], ["Ge", 0.366, 0.6241, 0.4039], ["Ge", 0.6196, 0.3792, 0.4115], ["Ge", 0.8556, 0.1301, 0.4028], ["Ge", 0.623, 0.8963, 0.4049], ["Ge", 0.8484, 0.6459, 0.4073], ["Ge", 0.9929, 0.2479, 0.3592], ["Ge", 0.2539, 0.003, 0.3587], ["Ge", 0.9923, 0.7462, 0.3582], ["Ge", 0.2474, 0.4982, 0.3576], ["Ge", 0.4988, 0.252, 0.3623], ["Ge", 0.7491, 0.0011, 0.356], ["Ge", 0.5001, 0.7522, 0.3617], ["Ge", 0.7434, 0.5013, 0.3618], ["Ge", 0.125, 0.125, 0.3127], ["Ge", 0.375, 0.375, 0.3127], ["Ge", 0.125, 0.625, 0.3127], ["Ge", 0.375, 0.875, 0.3127], ["Ge", 0.625, 0.125, 0.3127], ["Ge", 0.875, 0.375, 0.3127], ["Ge", 0.625, 0.625, 0.3127], ["Ge", 0.875, 0.875, 0.3127], ["Ge", 0.0, 0.0, 0.2681], ["Ge", 0.25, 0.25, 0.2681], ["Ge", 0.0, 0.5, 0.2681], ["Ge", 0.25, 0.75, 0.2681], ["Ge", 0.5, 0.0, 0.2681], ["Ge", 0.75, 0.25, 0.2681], ["Ge", 0.5, 0.5, 0.2681], ["Ge", 0.75, 0.75, 0.2681], ["Ge", 0.125, 0.375, 0.2234], ["Ge", 0.375, 0.125, 0.2234], ["Ge", 0.125, 0.875, 0.2234], ["Ge", 0.375, 0.625, 0.2234], ["Ge", 0.625, 0.375, 0.2234], ["Ge", 0.875, 0.125, 0.2234], ["Ge", 0.625, 0.875, 0.2234], ["Ge", 0.875, 0.625, 0.2234], ["Ge", 0.0, 0.25, 0.1787], ["Ge", 0.25, 0.0, 0.1787], ["Ge", 0.0, 0.75, 0.1787], ["Ge", 0.25, 0.5, 0.1787], ["Ge", 0.5, 0.25, 0.1787], ["Ge", 0.75, 0.0, 0.1787], ["Ge", 0.5, 0.75, 0.1787], ["Ge", 0.75, 0.5, 0.1787], ["Ge", 0.125, 0.125, 0.134], ["Ge", 0.375, 0.375, 0.134], ["Ge", 0.125, 0.625, 0.134], ["Ge", 0.375, 0.875, 0.134], ["Ge", 0.625, 0.125, 0.134], ["Ge", 0.875, 0.375, 0.134], ["Ge", 0.625, 0.625, 0.134], ["Ge", 0.875, 0.875, 0.134], ["Ge", 0.0016, 0.0041, 0.0877], ["Ge", 0.2566, 0.2435, 0.0867], ["Ge", 0.0064, 0.4929, 0.087], ["Ge", 0.2564, 0.7453, 0.0875], ["Ge", 0.4967, 0.0016, 0.087], ["Ge", 0.7581, 0.2431, 0.0884], ["Ge", 0.5012, 0.498, 0.0876], ["Ge", 0.7552, 0.7433, 0.0938], ["Ge", 0.1366, 0.3689, 0.0405], ["Ge", 0.371, 0.1165, 0.0352], ["Ge", 0.1326, 0.8735, 0.0445], ["Ge", 0.3821, 0.6251, 0.0408], ["Ge", 0.6302, 0.3679, 0.0447], ["Ge", 0.8993, 0.1456, 0.0398], ["Ge", 0.6367, 0.87, 0.0522], ["Ge", 0.877, 0.6257, 0.0476], ["Ge", 0.0857, 0.2436, 0.9797], ["Ge", 0.2194, 0.0041, 0.9881], ["Ge", 0.983, 0.7681, 0.0051], ["Ge", 0.2794, 0.4811, 0.9943], ["Ge", 0.5015, 0.2576, 0.9952], ["Ge", 0.7745, 0.9857, 0.0118], ["Ge", 0.5295, 0.7474, 0.0033], ["Ge", 0.7334, 0.5249, 0.0042], ["O", 0.9058, 0.2148, 0.8088], ["O", 0.3742, 0.5941, 0.5876], ["O", 0.0687, 0.9731, 0.6337], ["N", 0.6542, 0.3445, 0.7906], ["O", 0.0634, 0.9061, 0.5405], ["O", 0.6785, 0.1716, 0.8591], ["Ga", 0.0711, 0.5107, 0.7678], ["O", 0.6837, 0.957, 0.5966], ["O", 0.8744, 0.375, 0.873], ["O", 0.3569, 0.3682, 0.4703], ["O", 0.262, 0.7608, 0.4986], ["Ga", 0.1722, 0.5433, 0.861], ["Ga", 0.5847, 0.6531, 0.7563], ["O", 0.198, 0.5632, 0.801], ["O", 0.4614, 0.8541, 0.6365], ["Ga", 0.4959, 0.2805, 0.7783], ["Ga", 0.9574, 0.2326, 0.7525], ["Ga", 0.1681, 0.3454, 0.7024], ["Ga", 0.3392, 0.0474, 0.7972], ["Ga", 0.0509, 0.8161, 0.6034], ["Ga", 0.0928, 0.3303, 0.603], ["O", 0.289, 0.2365, 0.7087], ["Ga", 0.0823, 0.5354, 0.5376], ["Ga", 0.2051, 0.3044, 0.7966], ["O", 0.9758, 0.4901, 0.4944], ["Ga", 0.5629, 0.9851, 0.7408], ["O", 0.5653, 0.8091, 0.7354], ["Ga", 0.0247, 0.71, 0.9051], ["O", 0.2407, 0.031, 0.5546], ["Ga", 0.2388, 0.8596, 0.8858], ["Ga", 0.9774, 0.989, 0.9423], ["O", 0.1513, 0.9862, 0.7202], ["Hf", 0.7021, 0.1098, 0.9197], ["O", 0.0305, 0.5455, 0.8888], ["O", 0.3565, 0.3645, 0.7879], ["O", 0.0406, 0.695, 0.9624], ["O", 0.8517, 0.0166, 0.9061], ["Ga", 0.6892, 0.3896, 0.7314], ["O", 0.6448, 0.6475, 0.9803], ["O", 0.0072, 0.3271, 0.9436], ["Ga", 0.5472, 0.1969, 0.5408], ["N", 0.7128, 0.0656, 0.7593], ["O", 0.5394, 0.0283, 0.8978], ["O", 0.9692, 0.9731, 0.8176], ["O", 0.3488, 0.2255, 0.8844], ["O", 0.774, 0.5808, 0.6094], ["O", 0.3853, 0.4247, 0.6607], ["Ga", 0.4263, 0.2792, 0.681], ["Ga", 0.1974, 0.0559, 0.6137], ["O", 0.8929, 0.059, 0.5523], ["O", 0.7565, 0.9013, 0.8307], ["N", 0.6062, 0.1508, 0.4857], ["O", 0.7239, 0.839, 0.5128], ["Ga", 0.5153, 0.8736, 0.9092], ["Hf", 0.5676, 0.8702, 0.5477], ["O", 0.7379, 0.4048, 0.6641], ["O", 0.0749, 0.0847, 0.4712], ["N", 0.4024, 0.0128, 0.746], ["O", 0.5239, 0.2215, 0.6393], ["Ga", 0.9004, 0.8981, 0.8649], ["O", 0.0483, 0.8936, 0.9018], ["O", 0.2366, 0.5176, 0.5225], ["O", 0.4274, 0.5874, 0.747], ["O", 0.9325, 0.5544, 0.8003], ["O", 0.0407, 0.6527, 0.5761], ["O", 0.1746, 0.7132, 0.8795], ["O", 0.8406, 0.9495, 0.6677], ["O", 0.2617, 0.9864, 0.9298], ["O", 0.2306, 0.2433, 0.9551], ["Ga", 0.1032, 0.631, 0.6819], ["O", 0.2008, 0.5054, 0.7085], ["Ga", 0.5545, 0.7872, 0.6774], ["Ga", 0.856, 0.3613, 0.9309], ["O", 0.5081, 0.5454, 0.916], ["Ga", 0.7313, 0.742, 0.8449], ["Ga", 0.9052, 0.3898, 0.6748], ["O", 0.1949, 0.2476, 0.5063], ["O", 0.6869, 0.2294, 0.572], ["O", 0.7263, 0.6828, 0.7891], ["O", 0.0516, 0.3126, 0.6615], ["O", 0.5823, 0.4568, 0.6069], ["O", 0.2474, 0.3726, 0.5908], ["Ga", 0.7775, 0.8482, 0.6277], ["Ga", 0.2925, 0.3593, 0.5323], ["O", 0.4134, 0.39, 0.9838], ["O", 0.7223, 0.5476, 0.8658], ["O", 0.7768, 0.4994, 0.9493], ["O", 0.265, 0.4938, 0.9396], ["Ga", 0.2898, 0.0523, 0.7053], ["O", 0.7749, 0.175, 0.6443], ["O", 0.8509, 0.3398, 0.7273], ["O", 0.6039, 0.0095, 0.6833], ["Ga", 0.1049, 0.0472, 0.8293], ["O", 0.8898, 0.889, 0.983], ["Ga", 0.9303, 0.5594, 0.6034], ["Ga", 0.6603, 0.5646, 0.5656], ["Ga", 0.889, 0.8967, 0.5328], ["O", 0.3959, 0.7966, 0.8788], ["N", 0.9799, 0.4199, 0.5719], ["N", 0.0747, 0.0798, 0.9769], ["Ga", 0.359, 0.6415, 0.5306], ["N", 0.0867, 0.3418, 0.7557], ["Ga", 0.8821, 0.6827, 0.7637], ["Ga", 0.8287, 0.9536, 0.7802], ["O", 0.7745, 0.238, 0.95], ["O", 0.9764, 0.5309, 0.6586], ["O", 0.7047, 0.7425, 0.6618], ["N", 0.9025, 0.8929, 0.4721], ["O", 0.0142, 0.6288, 0.7335], ["Ga", 0.62, 0.4489, 0.836], ["O", 0.6043, 0.7122, 0.569], ["O", 0.9289, 0.0962, 0.7219], ["O", 0.3346, 0.5156, 0.8632], ["Ga", 0.7351, 0.1945, 0.805], ["Hf", 0.009, 0.9305, 0.6928], ["Ga", 0.5055, 0.18, 0.8679], ["Ga", 0.4443, 0.6408, 0.8735], ["O", 0.5422, 0.2969, 0.7222], ["Ga", 0.6612, 0.5997, 0.92], ["Ga", 0.2469, 0.8714, 0.5429], ["O", 0.2672, 0.6788, 0.6661], ["Ga", 0.3635, 0.5665, 0.6917], ["O", 0.5217, 0.3538, 0.8668], ["O", 0.5148, 0.584, 0.8205], ["O", 0.3989, 0.8009, 0.5558], ["N", 0.8808, 0.729, 0.873], ["O", 0.6187, 0.7457, 0.8901], ["O", 0.676, 0.5509, 0.7213], ["O", 0.2003, 0.1423, 0.7955], ["O", 0.2131, 0.8134, 0.5965], ["Ga", 0.8632, 0.3988, 0.5262], ["Hf", 0.0772, 0.0868, 0.5337], ["O", 0.0301, 0.7679, 0.6622], ["Ga", 0.6603, 0.3061, 0.6242], ["O", 0.4654, 0.1489, 0.8123], ["O", 0.9008, 0.8398, 0.7474], ["Hf", 0.494, 0.0383, 0.6308], ["O", 0.5305, 0.2474, 0.9403], ["O", 0.5014, 0.0537, 0.5677], ["Ga", 0.7785, 0.0993, 0.5908], ["Ga", 0.3474, 0.738, 0.6172], ["O", 0.4431, 0.323, 0.5535], ["Ga", 0.998, 0.2821, 0.8561], ["O", 0.5082, 0.6305, 0.6681], ["O", 0.1044, 0.6388, 0.4587], ["O", 0.1334, 0.3671, 0.8444], ["O", 0.2471, 0.9681, 0.8411], ["Hf", 0.3999, 0.3872, 0.915], ["Ga", 0.7685, 0.0777, 0.6944], ["Ga", 0.6666, 0.5706, 0.657], ["O", 0.8413, 0.2699, 0.493], ["O", 0.8886, 0.8232, 0.5868], ["O", 0.4711, 0.8275, 0.962], ["O", 0.6733, 0.0141, 0.9715], ["Ga", 0.3607, 0.528, 0.7964], ["O", 0.478, 0.5689, 0.5006], ["O", 0.7295, 0.4834, 0.5248], ["Ga", 0.8932, 0.5468, 0.8568], ["N", 0.3265, 0.069, 0.6481], ["Ga", 0.4121, 0.4382, 0.6022], ["Ga", 0.2271, 0.145, 0.9086], ["O", 0.4938, 0.922, 0.4923], ["O", 0.0826, 0.1454, 0.8768], ["O", 0.0977, 0.1753, 0.589]]}, "structure_after_r2scan": {"lattice_angstrom": [[11.361, 0.0, 0.0], [0.0, 11.361, 0.0], [0.0, 0.0, 31.786]], "sites_fractional": [["Ge", 0.9863, 0.9926, 0.4369], ["Ge", 0.2427, 0.2631, 0.4489], ["Ge", 0.0029, 0.5294, 0.4391], ["Ge", 0.2186, 0.7341, 0.442], ["Ge", 0.5244, 0.0314, 0.4534], ["Ge", 0.7281, 0.2312, 0.4554], ["Ge", 0.4616, 0.4845, 0.4512], ["Ge", 0.768, 0.8176, 0.4546], ["Ge", 0.115, 0.3779, 0.4014], ["Ge", 0.3684, 0.1234, 0.4085], ["Ge", 0.1224, 0.8783, 0.3969], ["Ge", 0.3673, 0.623, 0.4023], ["Ge", 0.6214, 0.3788, 0.4109], ["Ge", 0.8562, 0.1284, 0.4018], ["Ge", 0.6245, 0.8975, 0.4036], ["Ge", 0.8491, 0.642, 0.4061], ["Ge", 0.9929, 0.2474, 0.3581], ["Ge", 0.2542, 0.0028, 0.3573], ["Ge", 0.9926, 0.7457, 0.3576], ["Ge", 0.2472, 0.4978, 0.3565], ["Ge", 0.4986, 0.2511, 0.3619], ["Ge", 0.75, 0.0011, 0.3546], ["Ge", 0.5014, 0.7526, 0.3604], ["Ge", 0.7433, 0.5, 0.3603], ["Ge", 0.125, 0.125, 0.3127], ["Ge", 0.375, 0.375, 0.3127], ["Ge", 0.125, 0.625, 0.3127], ["Ge", 0.375, 0.875, 0.3127], ["Ge", 0.625, 0.125, 0.3127], ["Ge", 0.875, 0.375, 0.3127], ["Ge", 0.625, 0.625, 0.3127], ["Ge", 0.875, 0.875, 0.3127], ["Ge", 0.0, 0.0, 0.2681], ["Ge", 0.25, 0.25, 0.2681], ["Ge", 0.0, 0.5, 0.2681], ["Ge", 0.25, 0.75, 0.2681], ["Ge", 0.5, 0.0, 0.2681], ["Ge", 0.75, 0.25, 0.2681], ["Ge", 0.5, 0.5, 0.2681], ["Ge", 0.75, 0.75, 0.2681], ["Ge", 0.125, 0.375, 0.2234], ["Ge", 0.375, 0.125, 0.2234], ["Ge", 0.125, 0.875, 0.2234], ["Ge", 0.375, 0.625, 0.2234], ["Ge", 0.625, 0.375, 0.2234], ["Ge", 0.875, 0.125, 0.2234], ["Ge", 0.625, 0.875, 0.2234], ["Ge", 0.875, 0.625, 0.2234], ["Ge", 0.0, 0.25, 0.1787], ["Ge", 0.25, 0.0, 0.1787], ["Ge", 0.0, 0.75, 0.1787], ["Ge", 0.25, 0.5, 0.1787], ["Ge", 0.5, 0.25, 0.1787], ["Ge", 0.75, 0.0, 0.1787], ["Ge", 0.5, 0.75, 0.1787], ["Ge", 0.75, 0.5, 0.1787], ["Ge", 0.125, 0.125, 0.134], ["Ge", 0.375, 0.375, 0.134], ["Ge", 0.125, 0.625, 0.134], ["Ge", 0.375, 0.875, 0.134], ["Ge", 0.625, 0.125, 0.134], ["Ge", 0.875, 0.375, 0.134], ["Ge", 0.625, 0.625, 0.134], ["Ge", 0.875, 0.875, 0.134], ["Ge", 0.0, 0.007, 0.0867], ["Ge", 0.2543, 0.2436, 0.0862], ["Ge", 0.0046, 0.494, 0.0868], ["Ge", 0.2553, 0.7485, 0.0883], ["Ge", 0.4996, 0.9989, 0.0874], ["Ge", 0.7597, 0.2427, 0.088], ["Ge", 0.5027, 0.4972, 0.0884], ["Ge", 0.7547, 0.7435, 0.0934], ["Ge", 0.139, 0.3753, 0.0396], ["Ge", 0.3737, 0.1151, 0.036], ["Ge", 0.133, 0.8755, 0.0435], ["Ge", 0.3859, 0.6306, 0.0432], ["Ge", 0.6319, 0.3687, 0.0443], ["Ge", 0.9014, 0.1508, 0.0377], ["Ge", 0.6417, 0.8728, 0.0504], ["Ge", 0.8775, 0.6283, 0.0461], ["Ge", 0.0921, 0.2566, 0.9761], ["Ge", 0.229, 0.9993, 0.9864], ["Ge", 0.9872, 0.7689, 0.0033], ["Ge", 0.2835, 0.4926, 0.9972], ["Ge", 0.4954, 0.2615, 0.9975], ["Ge", 0.7802, 0.9875, 0.0093], ["Ge", 0.5311, 0.7477, 0.004], ["Ge", 0.733, 0.525, 0.0033], ["O", 0.9006, 0.2096, 0.8064], ["O", 0.3757, 0.5897, 0.585], ["O", 0.0703, 0.9671, 0.6313], ["N", 0.6481, 0.3409, 0.7914], ["O", 0.0664, 0.9034, 0.5369], ["O", 0.6741, 0.1606, 0.8563], ["Ga", 0.0689, 0.5028, 0.7669], ["O", 0.6853, 0.9512, 0.5935], ["O", 0.8663, 0.3688, 0.8705], ["O", 0.3598, 0.3657, 0.4676], ["O", 0.2636, 0.7568, 0.4955], ["Ga", 0.1642, 0.5322, 0.8588], ["Ga", 0.5893, 0.6499, 0.7518], ["O", 0.1983, 0.555, 0.7992], ["O", 0.4647, 0.849, 0.633], ["Ga", 0.4931, 0.2741, 0.7777], ["Ga", 0.955, 0.2275, 0.7506], ["Ga", 0.169, 0.3401, 0.7006], ["Ga", 0.3394, 0.0395, 0.7952], ["Ga", 0.053, 0.8084, 0.602], ["Ga", 0.0952, 0.3252, 0.6012], ["O", 0.29, 0.231, 0.7048], ["Ga", 0.0847, 0.5303, 0.5361], ["Ga", 0.2024, 0.2962, 0.7952], ["O", 0.9778, 0.4881, 0.4927], ["Ga", 0.5641, 0.9802, 0.7381], ["O", 0.5678, 0.8048, 0.7315], ["Ga", 0.0241, 0.7028, 0.9027], ["O", 0.2428, 0.0266, 0.5521], ["Ga", 0.2382, 0.8508, 0.884], ["Ga", 0.9881, 0.9902, 0.9387], ["O", 0.1524, 0.9824, 0.7173], ["Hf", 0.7057, 0.0933, 0.9152], ["O", 0.0241, 0.5378, 0.8872], ["O", 0.3527, 0.3582, 0.785], ["O", 0.0378, 0.6942, 0.9598], ["O", 0.8611, 0.0131, 0.9023], ["Ga", 0.6878, 0.3858, 0.7333], ["O", 0.6404, 0.6428, 0.9801], ["O", 0.9967, 0.3136, 0.9385], ["Ga", 0.5487, 0.1937, 0.5379], ["N", 0.7129, 0.0607, 0.7568], ["O", 0.5392, 0.0182, 0.8958], ["O", 0.971, 0.9657, 0.8142], ["O", 0.3405, 0.2073, 0.8824], ["O", 0.7762, 0.5792, 0.6054], ["O", 0.3896, 0.4213, 0.6585], ["Ga", 0.4298, 0.2771, 0.6796], ["Ga", 0.1994, 0.0498, 0.6109], ["O", 0.8948, 0.0551, 0.5496], ["O", 0.7571, 0.8959, 0.8291], ["N", 0.6056, 0.1498, 0.4825], ["O", 0.7245, 0.8369, 0.5097], ["Ga", 0.5133, 0.8636, 0.9093], ["Hf", 0.5689, 0.8658, 0.5446], ["O", 0.7437, 0.4008, 0.6591], ["O", 0.0755, 0.0834, 0.4691], ["N", 0.4035, 0.0068, 0.7436], ["O", 0.5256, 0.2179, 0.6378], ["Ga", 0.9042, 0.8913, 0.8618], ["O", 0.0541, 0.8882, 0.8987], ["O", 0.238, 0.5147, 0.5195], ["O", 0.4322, 0.5815, 0.745], ["O", 0.929, 0.5466, 0.7986], ["O", 0.0424, 0.6464, 0.575], ["O", 0.1725, 0.7038, 0.8759], ["O", 0.8419, 0.9436, 0.6648], ["O", 0.2696, 0.9733, 0.9287], ["O", 0.2314, 0.269, 0.9463], ["Ga", 0.105, 0.6255, 0.6811], ["O", 0.2044, 0.4995, 0.7059], ["Ga", 0.5577, 0.7822, 0.6735], ["Ga", 0.8449, 0.3549, 0.9285], ["O", 0.5027, 0.5363, 0.9162], ["Ga", 0.7283, 0.7371, 0.8446], ["Ga", 0.9051, 0.3861, 0.6735], ["O", 0.1968, 0.2456, 0.5036], ["O", 0.6881, 0.2249, 0.5693], ["O", 0.722, 0.6778, 0.788], ["O", 0.0515, 0.3091, 0.6596], ["O", 0.584, 0.4534, 0.6043], ["O", 0.2485, 0.3706, 0.5882], ["Ga", 0.7797, 0.843, 0.6245], ["Ga", 0.2947, 0.3567, 0.5297], ["O", 0.4077, 0.3922, 0.9869], ["O", 0.7154, 0.5444, 0.8649], ["O", 0.7718, 0.4942, 0.9483], ["O", 0.2676, 0.5072, 0.9431], ["Ga", 0.2914, 0.0479, 0.7028], ["O", 0.7744, 0.1682, 0.6415], ["O", 0.847, 0.3347, 0.7257], ["O", 0.6055, 0.0056, 0.6808], ["Ga", 0.1069, 0.0394, 0.827], ["O", 0.9036, 0.8974, 0.9814], ["Ga", 0.9319, 0.552, 0.6019], ["Ga", 0.6612, 0.5595, 0.5622], ["Ga", 0.8929, 0.8921, 0.5298], ["O", 0.394, 0.7829, 0.8792], ["N", 0.9827, 0.4145, 0.5697], ["N", 0.1009, 0.0906, 0.9646], ["Ga", 0.3607, 0.6383, 0.528], ["N", 0.0857, 0.3356, 0.7531], ["Ga", 0.8835, 0.678, 0.7633], ["Ga", 0.8279, 0.9484, 0.7786], ["O", 0.7593, 0.2313, 0.9447], ["O", 0.9765, 0.5274, 0.6575], ["O", 0.707, 0.7364, 0.6582], ["N", 0.9053, 0.8879, 0.4693], ["O", 0.0174, 0.6242, 0.7329], ["Ga", 0.6074, 0.4404, 0.8388], ["O", 0.6058, 0.707, 0.5651], ["O", 0.9297, 0.0928, 0.7184], ["O", 0.3202, 0.4939, 0.8661], ["Ga", 0.7306, 0.1892, 0.8033], ["Hf", 0.0102, 0.9268, 0.6902], ["Ga", 0.4982, 0.1702, 0.8677], ["Ga", 0.4214, 0.6218, 0.8765], ["O", 0.5428, 0.2933, 0.7216], ["Ga", 0.6524, 0.5964, 0.9196], ["Ga", 0.2473, 0.8672, 0.5398], ["O", 0.2699, 0.674, 0.6637], ["Ga", 0.3666, 0.5625, 0.6895], ["O", 0.5126, 0.341, 0.8689], ["O", 0.4987, 0.5715, 0.8236], ["O", 0.3998, 0.7965, 0.5531], ["N", 0.8844, 0.7229, 0.8682], ["O", 0.6278, 0.7472, 0.8925], ["O", 0.6792, 0.5438, 0.7185], ["O", 0.2005, 0.1345, 0.7926], ["O", 0.214, 0.8078, 0.5934], ["Ga", 0.866, 0.3942, 0.5237], ["Hf", 0.0786, 0.0836, 0.5312], ["O", 0.0334, 0.7624, 0.6608], ["Ga", 0.6627, 0.3009, 0.6216], ["O", 0.4635, 0.1419, 0.8108], ["O", 0.8973, 0.8332, 0.7453], ["Hf", 0.4958, 0.0352, 0.6282], ["O", 0.5082, 0.2423, 0.9427], ["O", 0.5038, 0.0514, 0.5653], ["Ga", 0.7791, 0.0937, 0.5879], ["Ga", 0.3488, 0.7337, 0.6144], ["O", 0.4447, 0.3199, 0.5511], ["Ga", 0.9907, 0.2734, 0.855], ["O", 0.5117, 0.625, 0.6659], ["O", 0.1018, 0.6399, 0.4556], ["O", 0.1218, 0.3612, 0.8405], ["O", 0.247, 0.9557, 0.8375], ["Hf", 0.3818, 0.3716, 0.9178], ["Ga", 0.7697, 0.0717, 0.6915], ["Ga", 0.6693, 0.5634, 0.6531], ["O", 0.8447, 0.2666, 0.4898], ["O", 0.8926, 0.8202, 0.5841], ["O", 0.4673, 0.8206, 0.962], ["O", 0.6817, 0.9973, 0.9668], ["Ga", 0.36, 0.5217, 0.7936], ["O", 0.4798, 0.5659, 0.4982], ["O", 0.7304, 0.4757, 0.5219], ["Ga", 0.8864, 0.5396, 0.8552], ["N", 0.3287, 0.0605, 0.6453], ["Ga", 0.4133, 0.4342, 0.5999], ["Ga", 0.2169, 0.1361, 0.9103], ["O", 0.4937, 0.9199, 0.49], ["O", 0.0795, 0.1386, 0.8733], ["O", 0.1006, 0.1709, 0.5869]]}, "definitions": "The barrier for holes is the channel's valence edge less the insulator's, and that for electrons is the insulator's conduction edge less the channel's. By our own rule, the glass's valence edge passes over one filled level for every 20 anions, which in oxides usually puts it 0.2 to 0.7 eV under the highest, and with nitrogen can put it further. Its conduction edge passes over up to as many empty levels that are spread over fewer than ten atoms.", "run_times": ["r²SCAN and HSE06 on the channel's crystal in our DFT code (8 atoms): 44 s on 16 vCPUs (Intel Xeon).", "melt, quench and vibrations of the glass with PET-MAD, 6 runs (124 atoms): 2,053 to 2,212 s each on 4 vCPUs (AMD EPYC).", "r²SCAN relaxation of the glass in our DFT code, 6 runs (124 atoms): 261 to 579 s each on 16 vCPUs (AMD EPYC, Intel Xeon).", "levels of the glass in our DFT code, once with HSE06 and twice with dielectric-dependent PBE0, 6 runs (124 atoms): 468 to 826 s each on 16 vCPUs (AMD EPYC, Intel Xeon).", "melt and quench of the insulator on the channel with PET-MAD, 10 runs (252 atoms): 632 to 1,482 s each on 16 vCPUs (AMD EPYC, Intel Xeon).", "r²SCAN relaxation of the stack in our DFT code, 10 runs (252 atoms): 307 to 1,088 s each on 16 vCPUs (AMD EPYC, Intel Xeon)."]}